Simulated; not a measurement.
{"formula": "Sc6In2B", "space_group": "Fm-3m", "property": "plasma frequency and Fermi velocity", "method": {"name": "r²SCAN", "program": "The DFT code and BoltzTraP2 26.3.1", "known_error": "In our tests on 28 metals, its plasma frequencies missed the measured ones by 13% in the median and were mostly too high, most of all in the magnets Fe and FeSn, at 1.7 and 2.6 times the measured."}, "notes": ["BoltzTraP2 interpolated the bands from 104 irreducible k-points. The sums over the Fermi surface are at 300 K, without spin–orbit coupling. The plasma frequency is Drude's, unscreened. All electrons are taken to have one mean free path λ, which isn't calculated. Correlations that make electrons heavier are left out."], "values": {"plasma_frequency_eV": 1.79, "rms_fermi_velocity_1e5_m_per_s": 1.9, "resistivity_times_mean_free_path_1e-16_ohm_m2": 30.4}, "structure": {"cell": {"a": 9.204}, "sites": [["Sc", "24e", 0.2482, 0, 0], ["In", "8c", 0.25, 0.25, 0.25], ["B", "4a", 0, 0, 0]], "relaxed_in": "r²SCAN", "starting_structure": "a calculated one from the Alexandria database"}, "ground_state": {"method": "r²SCAN", "program": "dft", "energy_above_hull_meV_per_atom": 0, "magnetic_order": "none"}, "notes_on_the_results": {"notes": ["On their own k-mesh, these sums have 0.74 states per eV and atom at the Fermi level."]}, "run_times": {"this_property": ["r²SCAN single point with band energies, 3 runs (9 atoms, 6×6×6 k-mesh): from 9 s (bands at 20 k-points) to 16 s (bands at 104 k-points) on 4 vCPUs (AMD EPYC), summing to 35 s.", "r²SCAN single point with band energies, 2 runs (9 atoms, 6×6×6 k-mesh, bands at 320 k-points): 13 s each on 16 vCPUs (AMD EPYC).", "BoltzTraP2, band interpolation and Boltzmann transport, 3 runs (9 atoms, 6 bands): from 3 s (104 irreducible k-points) to 4 s (47 irreducible k-points) on 4 vCPUs (Intel Xeon), summing to 11 s.", "Together these used 10 vCPU-minutes."]}}